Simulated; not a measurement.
{"formula": "TlMgMnCl6", "space_group": "P-3", "property": "electric field gradients and quadrupole couplings", "method": {"name": "r²SCAN+U+rVV10 (U = 1.7 eV on Mn)", "program": "dft", "known_error": "In our tests on 74 crystals, none a known magnet or with a U, 83 quadrupole couplings lay typically 10% from the measured ones, but small ones can be far off, and in four salts with nearly degenerate d orbitals Fe's Mössbauer splittings were mostly 1.6 to 3 times too large."}, "notes": ["The gradients are for atoms at rest. Vzz is the tensor's principal value of largest size. A coupling is the size of eQVzz/h, for the isotope's tabulated quadrupole moment Q (Stone, IAEA, INDC(NDS)-0833, 2021). A site's number counts its element's sites in the structure's order.", "Spin–orbit coupling is left out, which can move the gradients at and beside Tl. In our tests it moved some heavy elements' by next to nothing, and Bi's in Bi₂Se₃ by over half.", "We haven't compared a gradient at Tl1 and Tl2 with measurement, so the known error doesn't cover it.", "The gradients are those of the magnetic state, whose order, uneven filling of the orbitals or slight distortion can give a site a gradient or an asymmetry that the structure's symmetry forbids. Where it makes a site's atoms differ, the largest is given. An NQR line leaves out the hyperfine field of that order, which would split it.", "The remaining notes are on the crystal's structure and ground state.", "In our tests on five chlorides and bromides, the gap in r²SCAN with a U was up to 1.5 eV too narrow.", "r²SCAN+U+rVV10 can choose the wrong magnetic order, or give one to a crystal that really has none."], "caution": "The crystal's structure or ground state is in some doubt; see the notes after the results.", "structure": {"cell": {"a": 6.453, "c": 12.683}, "sites": [["Tl", "1a", 0, 0, 0], ["Tl", "1b", 0, 0, 0.5], ["Mg", "2d", "1/3", "2/3", 0.2349], ["Mn", "2d", "1/3", "2/3", 0.7632], ["Cl", "6g", 0.0017, 0.344, 0.1145], ["Cl", "6g", 0.0036, 0.6373, 0.3361]], "relaxed_in": "r²SCAN+U+rVV10 (U = 1.7 eV on Mn)", "starting_structure": "a calculated one from the Alexandria database"}, "values": {"sites": {"Tl1": {"Vzz_1e21_V_per_m2": 1.86, "asymmetry": 0.0}, "Tl2": {"Vzz_1e21_V_per_m2": -6.26, "asymmetry": 0.0}, "Mg": {"Vzz_1e21_V_per_m2": 0.42, "asymmetry": 0.0, "isotope": "25Mg", "quadrupole_coupling_size_MHz": 2.03, "highest_NQR_line_MHz": 0.61}, "Mn": {"Vzz_1e21_V_per_m2": 1.66, "asymmetry": 0.0, "isotope": "55Mn", "quadrupole_coupling_size_MHz": 13.3, "highest_NQR_line_MHz": 3.98}, "Cl1": {"Vzz_1e21_V_per_m2": 14.5, "asymmetry": 0.68, "Vzz_axis": "towards a neighbouring Tl", "isotope": "35Cl", "quadrupole_coupling_size_MHz": 28.7, "highest_NQR_line_MHz": 15.4}, "Cl2": {"Vzz_1e21_V_per_m2": -7.48, "asymmetry": 0.32, "Vzz_axis": "at 90° to its shortest bond (to Mg)", "isotope": "35Cl", "quadrupole_coupling_size_MHz": 14.8, "highest_NQR_line_MHz": 7.51}}}, "ground_state": {"method": "r²SCAN+U+rVV10", "program": "dft", "energy_above_hull_meV_per_atom": 47, "magnetic_order": "antiferromagnetic"}, "notes_on_the_results": {"notes": ["By Löwdin's projections, Cl1's p orbital along the axis of Vzz holds 1.69 electrons, and the two across it 1.93 each on average; Cl2's p orbital along the axis of Vzz holds 1.96 electrons, and the two across it 1.85 each on average. These counts move charge from anions to cations, so they compare only between sites with like neighbours, and to about 0.03 electron. In our tests such counts followed large changes of a gradient, but not always those of about 10%.", "The remaining notes are on the crystal's structure and ground state.", "The crystal's relaxation began in space group P-31c with 18 atoms in the primitive cell, and didn't keep that symmetry.", "Against the structure on which the magnetic orders were first compared, the lowest one's relaxation strains the crystal by up to 3.7% and shifts atoms by up to 0.36 Å."]}, "run_times": {"this_property": ["r²SCAN+U+rVV10 single point with electric field gradients (36 atoms, 128 k-points, spin-polarised): 4.0 min on 16 vCPUs (Intel Xeon).", "r²SCAN+U+rVV10 single point (36 atoms, 128 k-points, spin-polarised): 6.1 min on 16 vCPUs (Intel Xeon).", "Together these used 2.7 vCPU-hours."]}}